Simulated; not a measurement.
{"formula": "NaRhTe2", "space_group": "P-3m1", "property": "relaxed structure and formation energy", "method": {"name": "r²SCAN+rVV10", "program": "dft"}, "notes": ["A learned potential took the relaxation's first steps, and DFT finished it. No distortion of lower symmetry was looked for, except any that an order of spins or orbitals brings, so the crystal may be unstable against one.", "The values with spin–orbit coupling rest on a further run, with no atom moved. All the others leave it out.", "The hull is built from a list of measured and predicted phases of these elements, in the same method. Most of those were relaxed by a learned potential and then loosely by DFT, which in a few left the potential's cell as it was.", "In our tests the cohesive energies of 22 transition metals missed by 0.4 eV per atom on average, and a compound carries its elements' errors in proportion.", "The formation energy is relative to bcc Na, fcc Rh and trigonal Te.", "Our list of phases has no other structure of this formula, so none was compared.", "With spin–orbit coupling a gap in r²SCAN+rVV10 is usually too narrow, so it needn't be nearer the real one than the gap without."], "caution": "Some of these results are doubtful; see the notes after them.", "structure": {"cell": {"a": 4.049, "c": 6.96}, "sites": [["Na", "1a", 0, 0, 0], ["Rh", "1b", 0, 0, 0.5], ["Te", "2d", "1/3", "2/3", 0.3105]], "relaxed_in": "r²SCAN+rVV10", "before_relaxation": {"source": "a calculated one from the Alexandria database", "space_group": "P-3m1", "cell": {"a": 4.113, "c": 7.006}, "sites": [["Na", "1a", 0, 0, 0], ["Rh", "1b", 0, 0, 0.5], ["Te", "2d", "1/3", "2/3", 0.315]]}}, "values": {"formation_energy_eV_per_atom": -0.685, "energy_above_hull_meV_per_atom": 10, "cohesive_energy_eV_per_atom": 3.68, "band_gap_eV": 0.43, "gap_is_direct": false, "least_direct_gap_eV": 0.76, "density_g_per_cm3": 6.4, "volume_Å3_per_atom": 24.7, "magnetic_order": "none", "formation_energy_with_spin_orbit_eV_per_atom": -0.676, "band_gap_with_spin_orbit_eV": 0.23, "least_direct_gap_with_spin_orbit_eV": 0.65, "dimensions_of_bonding": 3, "is_polar": false, "nearest_neighbours_Å": {"Rh–Te": 2.68, "Na–Te": 3.18}, "neighbours": {"Na": "6 Te at 3.18 Å [NaTe₆ octahedron, angles 79 to 101°]", "Rh": "6 Te at 2.68 Å [RhTe₆ octahedron, angles 82 to 98°]", "Te": "3 Rh at 2.68 Å and 3 Na at 3.18 Å"}, "shortest_distances_of_other_pairs_Å": {"Na–Rh": 3.48}, "lowest_mixture_of_other_formulas": [{"formula": "Na2Te", "space_group": "Fm-3m", "share_of_atoms": 0.375, "formation_energy_eV_per_atom": -1.104, "structure_is_from": "the Materials Project"}, {"formula": "RhTe2", "space_group": "C2/m", "share_of_atoms": 0.375, "formation_energy_eV_per_atom": -0.479, "structure_is_by_analogy": true}, {"formula": "RhTe", "space_group": "P2_1/c", "share_of_atoms": 0.25, "formation_energy_eV_per_atom": -0.406, "structure_is_by_analogy": true}], "energy_above_that_mixture_meV_per_atom": 10}, "notes_on_the_results": {"notes": ["With a gap as narrow as this crystal's, r²SCAN+rVV10 can put the wrong valley lowest, as it does in Ge.", "Through its 6 Te, Na shares faces with 2 Rh, edges with 6 Na, and corners with 12 Rh. Through its 6 Te, Rh shares faces with 2 Na, edges with 6 Rh, and corners with 12 Na.", "The RhTe₂ in the mixture lies 24 meV per atom below a measured form, which is in space group Pa-3 (COD 4124648).", "The relaxed crystal is itself among the listed phases, one from Alexandria.", "No moments survive from a start with parallel spins.", "The band gap is indirect, from a point near k = (0.12, 0.1, 0) to a point near k = (0.27, 0, 0.31). The least direct gap lies at a point near k = (0.24, 0, 0.24). Here k is in the reciprocal axes of the conventional cell.", "In r²SCAN+rVV10, a gap as narrow as this crystal's is often half the real one, or less."], "on_the_method": {"known_error": "On compounds with a large volume per atom in our tests, it missed measured formation enthalpies by 0.06 eV per atom and volumes by 1.7% on average. Its competing phases and elements may have used any of our builds. Put on one zero, their energies agreed within 0.13 meV per atom in nine of ten, but about one magnetic run in fifty ended in another state."}}, "run_times": {"relaxation_and_ground_state": ["The learned potential PET-MAD, first guess at the structure, which DFT may not use (4 atoms): 17 s on 4 vCPUs (Intel Xeon).", "r²SCAN+rVV10 single point, 4 runs (4 atoms): from 3 s (144 k-points) to 7 s (576 k-points) on 4 vCPUs, summing to 18 s.", "r²SCAN+rVV10 relaxation (4 atoms, 240 k-points, 4 steps): 8 s on 4 vCPUs (Intel Xeon Platinum 8488C).", "r²SCAN+rVV10 single point with band energies, 4 runs (4 atoms, 288 k-points): from 5 s (bands at 21 k-points) to 8 s (bands at 175 k-points) on 4 vCPUs, summing to 26 s.", "r²SCAN+rVV10+SOC single point with band energies, 2 runs (4 atoms, 144 k-points): 8 s (bands at 12 k-points) and 10 s (with a search for the band edges over many further k-points) on 4 vCPUs.", "Together these used 5.8 vCPU-minutes."]}}